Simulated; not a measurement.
{"formula": "Cu3Ag", "space_group": "C2/m", "property": "electric field gradients and quadrupole couplings", "method": {"name": "r²SCAN", "program": "dft", "known_error": "In our tests on 74 crystals, 83 quadrupole couplings of various elements lay typically 10% from the measured ones, and within 25% four times in five, though small ones can be far off."}, "caution": "Some of these results are doubtful; see the notes after them.", "values": {"sites": null}, "structure": {"cell": {"a": 10.681, "b": 2.698, "c": 8.843, "beta": 125.48}, "sites": [["Cu", "4i", 0.1117, 0, 0.1713], ["Cu", "4i", 0.1553, 0, 0.7248], ["Cu", "4i", 0.3729, 0, 0.0591], ["Ag", "4i", 0.3908, 0, 0.5642]], "relaxed_in": "r²SCAN", "starting_structure": "a calculated one from the Open Quantum Materials Database"}, "ground_state": {"method": "r²SCAN", "program": "dft", "energy_above_hull_meV_per_atom": 77, "magnetic_order": "none"}, "notes_on_the_results": {"notes": ["The gradients are for atoms at rest. Vzz is the tensor's principal value of largest size, in 10²¹ V/m², and η its asymmetry. C_Q is the size of eQVzz/h, for ⁶³Cu, which has spin 3/2 and Q = −220 mb (Stone, IAEA, INDC(NDS)-0833, 2021). A site's number counts its element's sites in the structure's order. None is given as a value, since a gradient at Cu didn't settle.", "The gradient at Cu1 didn't settle, since its Vzz of about +0.40 changes by 0.17 on a coarser mesh of k-points.", "The gradient at Cu2 didn't settle, since its Vzz of about +0.29 changes by 0.16 on a coarser mesh of k-points.", "The gradient at Cu3 didn't settle, since its Vzz of about −0.24 changes by 0.21 on a coarser mesh of k-points.", "Vzz at other sites: Ag +1.47.", "At another element's site that isn't called unsure, a coarser mesh of k-points may change the gradient by up to a quarter, or by 0.04 × 10²¹ V/m² where it is small.", "The remaining notes are on the crystal's structure and ground state.", "Another structure of this formula, one from OQMD in space group P4/nmm, lies 19 meV per atom below the crystal."]}, "run_times": {"this_property": ["r²SCAN single point with electric field gradients, 2 runs (8 atoms): 31 s (1,920 k-points) and 46 s (3,888 k-points) on 16 vCPUs (AMD EPYC)."]}}